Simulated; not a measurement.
{"formula": "BaPdSb2", "space_group": "Cmcm", "property": "plasma frequency and Fermi velocity", "method": {"name": "r²SCAN+rVV10", "program": "The DFT code and BoltzTraP2 26.3.1", "known_error": "In our tests on 28 metals, its plasma frequencies missed the measured ones by 13% in the median and were mostly too high, most of all in the magnets Fe and FeSn, at 1.7 and 2.6 times the measured."}, "notes": ["BoltzTraP2 interpolated the bands from 2800 irreducible k-points. The sums over the Fermi surface are at 300 K, without spin–orbit coupling. The plasma frequency is Drude's, unscreened. All electrons are taken to have one mean free path λ, which isn't calculated. Correlations that make electrons heavier are left out."], "values": {"plasma_frequency_eV": 3.53, "rms_fermi_velocity_1e5_m_per_s": 6.86, "resistivity_times_mean_free_path_1e-16_ohm_m2": 28.5, "lowest_plasma_frequency_eV": 2.1, "highest_plasma_frequency_eV": 4.39, "resistivity_times_mean_free_path_along_best_axis_1e-16_ohm_m2": 19.5, "resistivity_times_mean_free_path_along_worst_axis_1e-16_ohm_m2": 66.8}, "structure": {"cell": {"a": 4.912, "b": 18.556, "c": 4.913}, "sites": [["Ba", "4c", 0, 0.1068, 0.25], ["Pd", "4c", 0, 0.3132, 0.25], ["Sb", "4c", 0, 0.4572, 0.25], ["Sb", "4c", 0, 0.7495, 0.25]], "relaxed_in": "r²SCAN+rVV10", "starting_structure": "a calculated one from the Materials Project"}, "ground_state": {"method": "r²SCAN+rVV10", "program": "dft", "energy_above_hull_meV_per_atom": 0, "magnetic_order": "none"}, "notes_on_the_results": {"notes": ["The plasma frequency is 4.39 eV along c, 3.70 along a and 2.10 along b, with a root mean square of 3.53.", "The resistivity times λ is 19.5 × 10⁻¹⁶ Ω m² along c, 25.5 along a and 66.8 along b, with a harmonic mean of 28.5."]}, "run_times": {"this_property": ["r²SCAN+rVV10 single point with band energies, 10 runs (8 atoms, 216 k-points): from 13 s (bands at 320 k-points) to 82 s (bands at 1,400 k-points) on 16 vCPUs, summing to 5.6 min.", "BoltzTraP2, band interpolation and Boltzmann transport, 5 runs (8 atoms, 5 bands): from 4 s (68 irreducible k-points) to 51 s (2,800 irreducible k-points) on 4 vCPUs (AMD EPYC), summing to 72 s.", "Together these used 95 vCPU-minutes."]}}